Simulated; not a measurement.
{"formula": "RbNaOsF6", "space_group": "P312", "property": "electric field gradients and quadrupole couplings", "method": {"name": "r²SCAN", "program": "dft", "known_error": "These runs use the DFT code's usual PAW data, as the ground state did."}, "notes": ["The gradients are for atoms at rest. Vzz is the tensor's principal value of largest size. A coupling is the size of eQVzz/h, for the isotope's tabulated quadrupole moment Q (Stone, IAEA, INDC(NDS)-0833, 2021).", "Spin–orbit coupling is left out, which can move the gradients at and beside Os. In our tests it moved some heavy elements' by next to nothing, and Bi's in Bi₂Se₃ by over half.", "We haven't compared a gradient at Os with measurement, so the known error doesn't cover it.", "The gradient at Os depends on how its open d shell is filled, which spin–orbit coupling, left out here, can change. In our tests on four salts of Fe with nearly degenerate d orbitals, the splittings were mostly 1.6 to 3 times too large.", "The remaining notes are on the crystal's structure and ground state.", "The magnetic orders were compared without spin–orbit coupling, which is strong on Os, and can change which is lowest.", "r²SCAN can choose the wrong magnetic order, or give one to a crystal that really has none."], "caution": "The crystal's structure or ground state is in some doubt; see the notes after the results.", "values": {"sites": {"Rb": {"Vzz_1e21_V_per_m2": -3.22, "asymmetry": 0.01, "isotope": "87Rb", "quadrupole_coupling_size_MHz": 10.4, "highest_NQR_line_MHz": 5.2}, "Na": {"Vzz_1e21_V_per_m2": 0.84, "asymmetry": 0.03, "isotope": "23Na", "quadrupole_coupling_size_MHz": 2.11, "highest_NQR_line_MHz": 1.05}, "Os": {"Vzz_1e21_V_per_m2": 40.3, "asymmetry": 0.41, "Vzz_axis": "at 18° to its shortest bond (to F)", "isotope": "189Os", "quadrupole_coupling_size_MHz": 839, "highest_NQR_line_MHz": 431}, "F": {"Vzz_1e21_V_per_m2": 13.9, "asymmetry": 0.42}}}, "structure": {"cell": {"a": 5.748, "c": 5.827}, "sites": [["Rb", "1a", 0, 0, 0], ["Na", "1d", "1/3", "2/3", 0.5], ["Os", "1f", "2/3", "1/3", 0.5], ["F", "6l", 0.3893, 0.0439, 0.6849]], "relaxed_in": "r²SCAN", "starting_structure": "a calculated one from the Alexandria database"}, "ground_state": {"method": "r²SCAN", "program": "dft", "energy_above_hull_meV_per_atom": 50, "magnetic_order": "ferromagnetic", "kind_of_order_is_decided_in_this_method": false}, "notes_on_the_results": {"notes": ["By Löwdin's projections in the DFT code, Os's d orbitals hold 5.70 electrons, and dxy + dx²−y² − (dxz + dyz)/2 − dz² is +0.72, with z along the axis of Vzz. These counts move charge from anions to cations, so they compare only between sites with like neighbours, and to about 0.03 electron. A positive imbalance makes Vzz more positive, but uneven p orbitals, which aren't counted, often outweigh it.", "The gradients are those of the magnetic state, whose order, uneven filling of the orbitals or slight distortion can give a site a gradient or an asymmetry that the structure's symmetry forbids. Where it makes a site's atoms differ, the largest is given. Vzz runs from +12.3 to +13.9 at F. An NQR line leaves out the hyperfine field of that order, which would split it.", "The remaining notes are on the crystal's structure and ground state.", "The magnetic order is undecided, since the lowest states are too close to rank with confidence.", "A distortion to a lower symmetry strains the crystal by up to 1.4% and shifts atoms by up to 0.06 Å, which is averaged out in the structure that is given.", "Without a U, the gap in r²SCAN of a compound with moments on an open d shell can be several times too narrow.", "By the formula's charges, its Os has four 5d electrons, and in an octahedron spin–orbit coupling usually leaves such an ion with no moment (J = 0). So the real crystal may well have no moments on Os, and no order of them. In our tests K₂OsBr₆ and Ba₂YIrO₆ kept their moments even with the coupling, though both are really non-magnetic (Warzanowski et al., doi:10.1103/PhysRevB.108.125120, 2023; and Hammerath et al., arXiv:1707.06027, 2017)."]}, "run_times": {"this_property": ["r²SCAN single point with electric field gradients (9 atoms, 240 k-points, spin-polarised): 94 s on 4 vCPUs (Intel Xeon).", "r²SCAN single point (9 atoms, 240 k-points, spin-polarised): 39 s on 16 vCPUs (Intel Xeon).", "Together these used 17 vCPU-minutes."]}}